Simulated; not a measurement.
{"title": "A matched pair for the selective deposition of Mo: MoO₂Cl₂, with SiMe₃(NMe₂) as the inhibitor, on O-covered W and on HfO₂", "precursor": "MoO₂Cl₂ [dichlorodioxomolybdenum]", "inhibitor": "SiMe₃(NMe₂) [(dimethylamino)trimethylsilane]", "co-reactant": "H₂ [hydrogen]", "series": ["Selective deposition: MoO₂Cl₂ [dichlorodioxomolybdenum], after SiMe₃(NMe₂) [(dimethylamino)trimethylsilane], on two surfaces. The first is each member in turn, and the second is amorphous HfO₂ with 6.7 OH per nm²"], "method": "Plane-wave PAW DFT, on periodic slabs. Learned potentials quenched any glass and proposed the poses and paths, and r²SCAN+rVV10 refined the lowest, so it gives the structures, bond lengths and charges. The other functionals' energies are single points on those structures, with hybrids only where the slab has a gap. A lower pose or path may exist, and only a few sorts of first reaction were searched. On a layer those were up to three sorts at what is left of the surface, and one attack on the inhibitor.", "known_errors": "Such calculations failed our test of whether they predict a measured selectivity. A kinetic rule, which we fixed beforehand, turned their energies into a call of growth on one surface, on the other, or with no selectivity. It was right for 22 of 50 published cases (44%), where always saying “no selectivity” is right for 25. Of the 25 selective cases it got 6 and had 3 backwards, and it called 9 of the other 25 selective. Where all the functionals agreed it was right for 19 of 38. On 24 further cases it got 11, as does that same guess. This tests the slabs, the energies and that rule together, and says nothing of any one energy's accuracy. The simpler comparisons of rates that are given here weren't tested themselves, and neither they nor the methods' agreement should be read as a forecast of whether or where a film grows. Each surface is one small, ideal patch, which is taken to stay as it is. A rate is that of the most reactive site that was found, however scarce, so a face with few such sites can seem as reactive as one with many. Steps, grain boundaries, dirt, later reactions, the precursor's decomposition in the gas and the growth of nuclei are left out, so a ratio of first steps' rates isn't a film's selectivity. This method's transition states missed our check against measurements: r²SCAN+rVV10 put 18 of 19, mostly of small molecules on silicon and metals, lower against the gas than experiments do, and was off by 0.38 eV on average (76% of their mean size, or 3.7 decades in a rate at 250 °C), and rev-vdW-DF2 by 0.30 eV (59%). A second check judged r²SCAN+rVV10's mean errors by pass marks that we fixed beforehand. Its measurements are mostly of small molecules, and its desorptions mostly of weakly bound ones, near 200 K. The 55 free-energy barriers to desorption from metals were 22% off, mostly too high, which passes, but is no better than guessing one value for all (rev-vdW-DF2 was 30% off, mostly too low, and misses). Without Au and Ag r²SCAN+rVV10's error is 32%, which would miss. The 31 on bare oxides and graphite were 18% off, which passes (rev-vdW-DF2 was 29% off, and misses). The 20 prefactors of desorption were 1.5 decades off, mostly too high, which only just passes, but is no better than guessing one value for all. The 16 free-energy barriers to a first reaction on metals were 26% off, mostly too low, which misses (rev-vdW-DF2 was 26% off, mostly too low, and misses). The 14 free-energy barriers to a layer's decomposition on metals were 51% off, mostly too high, which misses, and is no better than guessing one value for all (rev-vdW-DF2 was 50% off, and misses). The worst was four times too high, in a perfect layer that left its fragments no free site, and 3 more layers gave no value. The 10 chances that a precursor reacts at a collision were 4.2 decades off, too high in 8, which misses, and is no better than guessing one value for all (rev-vdW-DF2 was 4.0 decades off, too high in 8, and misses). About half of those references are our estimates from the dose that saturates a face, whereas the calculation is for its best site. The 12 chances that H₂ or CH₄ reacts at a collision with a metal were 1.6 decades off, too high in 12, which passes (rev-vdW-DF2 was 1.0 decades off, too high in 10, and passes). The 43 full layers' densities were 27% off, which misses. On metals the outcome was right for 42 of 43 molecules that react on heating, and 18 of 27 that leave whole, which misses. Another 5 of its slowest cases hadn't ended. No rate was checked for a precursor of Mo, Ru or Hf, on a native oxide, or for any precursor on a layer.", "definitions": "Energies are electronic ones, in eV, with no zero-point term. A binding energy, a top and a reaction energy count from the surface and the molecule apart, and are negative where they lie lower. A reaction's top is its highest saddle, or what stands in for one, and its products may lie higher still. Its barrier is that top above the whole molecule's bound state, as it's given. No barrier was searched between that state and the gas or a path's start, so the desorption barrier is taken as the binding's size. A reaction's values are those of the site where its path was followed, and its product may lie lower at another. A table of the fastest reaction's rates takes each method's own fastest at each temperature. But on a layer each reaction's way in from the gas was followed too, and gives the top where it's the harder step. A layer's loss counts from the intact layer, with any co-reactant apart. It's that of one of the better-held molecules, so a weaker one may go sooner, and the last ones later. A method that has no value for it is given r²SCAN+rVV10's in the fates. Those and the uptakes are a freshly dosed layer's, before any co-reactant. A star marks what is bound to the surface, and ·H a molecule or ligand that has taken up a hydrogen.", "rates": {"about": "Rates are by transition-state theory, from each named method's energies on r²SCAN+rVV10's structures, with a value for each temperature. The spread is the range of the methods' logarithms. rev-vdW-DF2 and optB88-vdW are close kin, so their agreement shows little. Gases are ideal, with their translation, rigid rotation, symmetry number and spin. Calculated vibrations are r²SCAN+rVV10's harmonic ones, of the whole molecule and of the surface's light atoms that it engages. A small imaginary one counts as real, and any under 50 cm⁻¹ is raised to that. Vibrations from the clean face are r²SCAN+rVV10's harmonic ones for the same sort of state without the inhibitor, so they leave out any entropy that crowding takes. Estimated vibrations come from a rule of ours, which turns a gas's rigid motions into soft vibrations and is fitted to calculated ones, so their prefactors are only typical ones. On 919 calculated states, most of them outside that fit, it misses the free energy's thermal part by 12% on average (about 13-fold in a rate at 280 °C), and by far more with bulky ligands, so it's shifted to match a like calculated state where there is one. Every site is taken to cover 0.2 nm², to match the calculated one, to ignore its neighbours and to trap each molecule that strikes it while it's empty. Desorption follows from that by detailed balance. “At once” marks a constant over kT/h, about 10¹³ s⁻¹, where this theory fails and no spread is given. A reaction's rate is how fast an unreacted site is converted for good, if that were its only reaction. A product can fall back until its by-product leaves, or until a further step uses it up, which is assumed to take a second. Only the time that a site spends unreacted is counted, so a rate can exceed that step's. A reaction with no barrier, whose product lies below the bound molecule, is taken straight from the gas, with no wait as that molecule, so its rate is an upper limit. A layer's group that leaves as a molecule counts as lost only once it's in the gas. An H atom that splits off an arriving molecule on a metal is assumed not to return. The rate includes the wait for a molecule, so it can't exceed the collisions, and methods that all reach that limit may still differ on the barrier. Tunnelling, other conformers and a weakly bound molecule's free gliding are left out, so the spread isn't the whole error. These are single steps on an ideal face, and not rates of growth.", "celsius": [250, 400, 550], "pressures_Pa": {"precursor": 10, "inhibitor": 100, "co-reactant": 100}}, "surfaces": {"O-covered W": {"is": "W(110), with half a layer of O in threefold hollows (2×1)", "work_function_eV": {"r²SCAN+rVV10": 5.13}}, "HfO₂": {"is": "amorphous HfO₂ with 6.7 OH per nm²", "note": "This is one patch of 1.2 nm² of one glass, whose sites differ from each other and from other patches'.", "slab's_band_edges_from_the_vacuum_eV": {"r²SCAN+rVV10": {"highest_filled": -5.69, "lowest_empty": -1.4}, "HSE06-D3(BJ)": {"highest_filled": -6.39, "lowest_empty": -1.07}}}}, "precursor_on_the_clean_surfaces": {"O-covered W": {"cell": "1.13 nm², 72 atoms before the gas, 3×3 k-points and 540 eV", "doubts": ["Some of these results are doubtful; see the notes after them."], "whole_molecule": {"held_by": "3 bonds between its Mo and the face's W, 5 bonds between its O and the face's W and 1 bond between its Mo and the face's O", "shortest_distances_Å": {"its Mo to the face's W": 2.63, "its O to the face's W": 2.08, "its Mo to the face's O": 2.23}, "its_most_stretched_bond": "Mo–O, by 24%", "bader_charge_of_the_bound_molecule_e": -1.37, "binding_energy_eV": {"r²SCAN+rVV10": -2.5, "rev-vdW-DF2": -2.07, "optB88-vdW": -2.03, "spread": "0.47 eV (19%)"}, "vibrations": "calculated", "desorption": {"log10_prefactor_per_second_at_400_C": 18.5, "log10_rate_constant_per_second": {"r²SCAN+rVV10": [-4.4, 0.7, 3.9], "rev-vdW-DF2": [-0.3, 3.9, 6.5], "optB88-vdW": [0.0, 4.2, 6.7], "spread": [4.4, 3.5, 2.8]}}}, "fastest_reaction_by_r²SCAN+rVV10_at_400_C": {"equation": "MoO₂Cl₂ → MoO₂Cl* + Cl*", "doubts": ["Some of these results are doubtful; see the notes after them."], "sort": "scission of its Mo–Cl bond", "lengths_at_its_top_Å": {"Mo–Cl, parting": 2.57}, "bader_charge_of_the_gas's_atoms_at_its_end_e": -1.13, "barrier_eV": {"r²SCAN+rVV10": 0.24, "rev-vdW-DF2": 0.31, "optB88-vdW": 0.24, "spread": "0.07 eV (29%)"}, "reaction_energy_eV": {"r²SCAN+rVV10": -2.91, "rev-vdW-DF2": -2.43, "optB88-vdW": -2.37, "spread": "0.54 eV (19%)"}, "vibrations": "calculated", "log10_prefactor_per_second_at_400_C": 13.4, "notes_on_the_results": {"doubts": ["By r²SCAN+rVV10 at 400 °C its product mostly falls back, so its rate rests on the assumed further step, and would be higher if that is quicker.", "Its reaction energy is that of a lower form of the product, to which no way was calculated."]}}, "log10_rate_of_the_fastest_reaction_per_site_per_second": {"r²SCAN+rVV10": [4.0, 3.5, 2.8], "rev-vdW-DF2": [3.8, 3.0, 0.3], "optB88-vdW": [3.6, 2.7, -0.1], "spread": [0.4, 0.8, 2.9]}, "other_reactions": [{"equation": "MoO₂Cl₂ → MoOCl₂* + O*", "doubts": ["Some of these results are doubtful; see the notes after them."], "r²SCAN+rVV10": {"reaction_energy_eV": -2.69}, "notes_on_the_results": {"doubts": ["At 400 °C its product mostly falls back.", "One of its bonds parts where no saddle was located, so its saddle is that of another stage."]}}], "notes_on_the_results": {"doubts": ["The bound molecule has a bond far longer than in the gas (Mo–O, by 24%), so it's only loosely called whole."]}}, "HfO₂": {"cell": "1.19 nm², 105 atoms before the gas, 1×1 k-points and 540 eV", "doubts": ["Some of these results are doubtful; see the notes after them."], "whole_molecule": {"held_by": "2 bonds between its Mo and the face's O, 1 bond between its O and the face's Hf, 1 hydrogen bond between its Cl and the face's H and 1 hydrogen bond between its O and the face's H", "shortest_distances_Å": {"its Mo to the face's O": 2.07, "its O to the face's Hf": 2.21, "its Cl to the face's H": 2.14}, "its_most_stretched_bond": "Mo–Cl, by 9%", "bader_charge_of_the_bound_molecule_e": -0.22, "binding_energy_eV": {"r²SCAN+rVV10": -1.92, "rev-vdW-DF2": -1.5, "optB88-vdW": -1.7, "HSE06-D3(BJ)": -1.88, "ωB97M-V": -1.86, "spread": "0.42 eV (22%)"}, "vibrations": "calculated", "desorption": {"log10_prefactor_per_second_at_400_C": 18.1, "log10_rate_constant_per_second": {"r²SCAN+rVV10": [0.8, 4.7, 7.1], "rev-vdW-DF2": [4.8, 7.8, 9.7], "optB88-vdW": [3.0, 6.4, 8.5], "HSE06-D3(BJ)": [1.3, 5.0, 7.4], "ωB97M-V": [1.4, 5.1, 7.5], "spread": [4.0, 3.1, 2.6]}}}, "fastest_reaction_by_r²SCAN+rVV10_at_400_C": {"equation": "O–H* + MoO₂Cl₂ → O–MoO₂Cl* + HCl", "doubts": ["Some of these results are doubtful; see the notes after them."], "sort": "exchange of its Cl with the face's O–H", "lengths_at_its_top_Å": {"O–H, parting": 1.37, "H–Cl, forming": 1.44, "Mo–O, forming": 1.89}, "barrier_eV": {"r²SCAN+rVV10": 0.59, "rev-vdW-DF2": 0.48, "optB88-vdW": 0.54, "HSE06-D3(BJ)": 0.46, "ωB97M-V": 0.71, "spread": "0.25 eV (42%)"}, "reaction_energy_with_the_by_product_in_the_gas_eV": {"r²SCAN+rVV10": -1.02, "rev-vdW-DF2": -0.77, "optB88-vdW": -0.89, "HSE06-D3(BJ)": -1.1, "ωB97M-V": -1.01, "spread": "0.33 eV (32%)"}, "the_same_with_the_product_settled_to_a_lower_form_which_the_rates_do_not_use_eV": {"r²SCAN+rVV10": -1.22, "rev-vdW-DF2": -0.93, "optB88-vdW": -1.05, "HSE06-D3(BJ)": -1.31, "ωB97M-V": -1.21, "spread": "0.38 eV (31%)"}, "desorption_barrier_of_the_by_product_eV": {"r²SCAN+rVV10": 0.36, "rev-vdW-DF2": 0.33, "optB88-vdW": 0.36, "HSE06-D3(BJ)": 0.38, "ωB97M-V": 0.28, "spread": "0.10 eV (28%)"}, "vibrations": "calculated", "log10_prefactor_per_second_at_400_C": 12.4, "notes_on_the_results": {"doubts": ["An approximate top stands in for its transition state, so its rate is rough.", "Its top is a saddle that a separate search of ours found, and wasn't converged again here."]}}, "log10_rate_of_the_fastest_reaction_per_site_per_second": {"r²SCAN+rVV10": [4.2, 4.2, 4.1], "rev-vdW-DF2": [4.2, 4.2, 4.0], "optB88-vdW": [4.2, 4.2, 4.1], "HSE06-D3(BJ)": [4.2, 4.2, 4.1], "ωB97M-V": [4.2, 4.2, 4.1], "spread": [0.0, 0.0, 0.1]}, "other_reactions": [{"equation": "MoO₂Cl₂ → MoO₂Cl* + Cl*", "doubts": ["Some of these results are doubtful; see the notes after them."], "r²SCAN+rVV10": {"reaction_energy_eV": -1.87}, "notes_on_the_results": {"doubts": ["At 400 °C its product mostly falls back.", "One of its bonds parts where no saddle was located, so its saddle is that of another stage.", "Its saddle is very loose, or another motion's."]}}, {"equation": "O–H* + MoO₂Cl₂ → O–MoOCl₂(OH)*", "doubts": ["Some of these results are doubtful; see the notes after them."], "r²SCAN+rVV10": {"reaction_energy_eV": -1.96}, "notes_on_the_results": {"doubts": ["At 400 °C its product mostly falls back.", "Its reaction energy is that of a lower form of the product, to which no way was calculated."]}}], "notes_on_the_results": {"doubts": ["D3's coefficients for Mo switch near these structures, by a step of about 0.09 eV for each such atom, so HSE06-D3(BJ)'s values are less sure."]}}}, "inhibitor_on_the_clean_surfaces": {"O-covered W": {"cell": "1.13 nm², 72 atoms before the gas, 3×3 k-points and 540 eV", "whole_molecule": {"held_by": "no bond or hydrogen bond, going by distances", "shortest_distances_Å": {"its H to the face's W": 2.93}, "bader_charge_of_the_bound_molecule_e": 0.07, "binding_energy_eV": {"r²SCAN+rVV10": -0.85, "rev-vdW-DF2": -0.71, "optB88-vdW": -0.89, "spread": "0.18 eV (21%)"}, "vibrations": "calculated", "desorption": {"log10_prefactor_per_second_at_400_C": 17.5, "log10_rate_constant_per_second": {"r²SCAN+rVV10": [10.6, 12.2, 13.1], "rev-vdW-DF2": [12.0, "at once", "at once"], "optB88-vdW": [10.2, 11.9, 12.9], "spread": [1.8, null, null]}}}, "fastest_reaction_by_r²SCAN+rVV10_at_400_C": {"equation": "SiMe₃(NMe₂) → C₅H₁₄NSi* + H*, by C–H scission, on the face's metal atoms", "doubts": ["Some of these results are doubtful; see the notes after them."], "sort": "scission of one of its C–H bonds on the face's metal atoms", "lengths_at_its_top_Å": {"C–H, parting": 2.06}, "bader_charge_of_the_gas's_atoms_at_its_end_e": 0.01, "barrier_eV": {"r²SCAN+rVV10": 0.39, "rev-vdW-DF2": 0.31, "optB88-vdW": 0.38, "spread": "0.08 eV (21%)"}, "top_eV": {"r²SCAN+rVV10": -0.47, "rev-vdW-DF2": -0.4, "optB88-vdW": -0.52, "spread": "0.12 eV (26%)"}, "vibrations": "calculated", "log10_prefactor_per_second_at_400_C": 13.7, "notes_on_the_results": {"doubts": ["By r²SCAN+rVV10 at 400 °C its H could return within a second, so its rate holds only if that H is carried off.", "Another proposed path, which might be lower, came to nothing in DFT.", "Its reaction energy is that of a lower form of the product, to which no way was calculated."]}}, "log10_rate_of_the_fastest_reaction_per_site_per_second": {"r²SCAN+rVV10": [5.1, 4.5, 3.9], "rev-vdW-DF2": [4.8, 4.0, 3.5], "optB88-vdW": [5.3, 4.7, 4.2], "spread": [0.5, 0.7, 0.7]}, "other_reactions": [{"equation": "SiMe₃(NMe₂) → SiMe₃* + NMe₂*"}]}, "HfO₂": {"cell": "1.19 nm², 105 atoms before the gas, 1×1 k-points and 540 eV", "whole_molecule": {"held_by": "1 bond between its N and the face's Hf", "shortest_distances_Å": {"its N to the face's Hf": 2.73}, "its_most_stretched_bond": "Si–N, by 4%", "bader_charge_of_the_bound_molecule_e": 0.02, "binding_energy_eV": {"r²SCAN+rVV10": -1.17, "rev-vdW-DF2": -0.89, "optB88-vdW": -1.18, "HSE06-D3(BJ)": -1.27, "ωB97M-V": -1.31, "spread": "0.42 eV (36%)"}, "vibrations": "calculated", "desorption": {"log10_prefactor_per_second_at_400_C": 19.1, "log10_rate_constant_per_second": {"r²SCAN+rVV10": [9.3, 11.5, 12.9], "rev-vdW-DF2": [12.1, "at once", "at once"], "optB88-vdW": [9.3, 11.5, 12.8], "HSE06-D3(BJ)": [8.4, 10.8, 12.3], "ωB97M-V": [8.0, 10.5, 12.0], "spread": [4.1, null, null]}}}, "fastest_reaction_by_r²SCAN+rVV10_at_400_C": {"equation": "O–H* + SiMe₃(NMe₂) → O–SiMe₃* + HNMe₂", "sort": "exchange of its NMe₂ with the face's O–H", "lengths_at_its_top_Å": {"O–H, parting": 1.67, "H–N, forming": 1.04, "Si–O, forming": 1.85}, "barrier_eV": {"r²SCAN+rVV10": 0.76, "rev-vdW-DF2": 0.59, "optB88-vdW": 0.73, "HSE06-D3(BJ)": 0.84, "ωB97M-V": 0.98, "spread": "0.39 eV (51%)"}, "top_eV": {"r²SCAN+rVV10": -0.41, "rev-vdW-DF2": -0.29, "optB88-vdW": -0.45, "HSE06-D3(BJ)": -0.43, "ωB97M-V": -0.33, "spread": "0.16 eV (39%)"}, "reaction_energy_with_the_by_product_in_the_gas_eV": {"r²SCAN+rVV10": -0.96, "rev-vdW-DF2": -0.85, "optB88-vdW": -0.94, "HSE06-D3(BJ)": -1.02, "ωB97M-V": -0.95, "spread": "0.17 eV (18%)"}, "desorption_barrier_of_the_by_product_eV": {"r²SCAN+rVV10": 0.95, "rev-vdW-DF2": 0.84, "optB88-vdW": 1.01, "HSE06-D3(BJ)": 0.97, "ωB97M-V": 0.93, "spread": "0.17 eV (18%)"}, "vibrations": "calculated", "log10_prefactor_per_second_at_400_C": 11.7}, "log10_rate_of_the_fastest_reaction_per_site_per_second": {"r²SCAN+rVV10": [0.4, -0.3, -0.6], "rev-vdW-DF2": [-0.8, -1.1, -1.4], "optB88-vdW": [0.7, 0.0, -0.4], "HSE06-D3(BJ)": [0.5, -0.1, -0.5], "ωB97M-V": [-0.4, -0.9, -1.1], "spread": [1.5, 1.1, 1.0]}, "other_reactions": [{"equation": "SiMe₃(NMe₂) → SiMe₃* + NMe₂*, with further changes of bonds", "doubts": ["Some of these results are doubtful; see the notes after them."], "notes_on_the_results": {"doubts": ["Bonds other than its own changed too, and the energies include that.", "Its reaction energy is that of a lower form of the product, to which no way was calculated."]}}]}}, "inhibitor_layers": {"O-covered W": {"form": "a layer of SiC₃H₉ and C₂H₆N from SiMe₃(NMe₂), held by Si–O bonds (SiMe₃(NMe₂) → SiC₃H₉* + C₂H₆N*)", "doubts": ["Some of these results are doubtful; see the notes after them."], "molecules_in_the_cell": 2, "molecules_per_nm2": 1.2, "height_Å": 3.8, "bonds_to_the_face_of_its_largest_fragment": {"Si–O": {"for_each_molecule": 1.0, "mean_Å": 1.71}}, "share_of_the_face_hidden_from_above": 0.63, "widest_opening_from_above_Å": 3.4, "widest_opening_with_one_missing_Å": 8.9, "energy_of_adding_the_first_eV": {"r²SCAN+rVV10": -1.96, "rev-vdW-DF2": -1.7, "optB88-vdW": -1.84, "spread": "0.26 eV (13%)"}, "loss_by_heat": {"equation": "C₃H₉Si* → CH₃* + C₂H₆Si*", "doubts": ["Only the scission of one of each molecule's Si–C bonds was searched. Its other bonds may part far sooner.", "Some of these results are doubtful; see the notes after them."], "top_eV": {"r²SCAN+rVV10": 1.88, "rev-vdW-DF2": 1.78, "optB88-vdW": 1.88, "spread": "0.10 eV (5%)"}, "reaction_energy_eV": {"r²SCAN+rVV10": 0.58, "rev-vdW-DF2": 0.61, "optB88-vdW": 0.78, "spread": "0.20 eV (34%)"}, "vibrations": "calculated and estimated", "log10_rate_of_crossing_its_top_per_molecule_per_second": {"r²SCAN+rVV10": [-4.9, -1.0, 1.6], "rev-vdW-DF2": [-4.0, -0.3, 2.1], "optB88-vdW": [-4.9, -1.0, 1.6], "spread": [0.9, 0.7, 0.5]}, "notes_on_the_results": {"doubts": ["By r²SCAN+rVV10 at 400 °C its product mostly falls back, so its rate of crossing is an upper limit on its decomposing by this path.", "In C₃H₉Si* → CH₃* + C₂H₆Si* nothing was followed to the gas. Its products lie where the path ended, which may be far above their lowest places. So the molecule may decompose nearly as fast as it crosses that top."]}}, "notes_on_the_results": {"doubts": ["Its first molecule's energy is -1.96 eV in r²SCAN+rVV10, where the separate calculation of its reactions on the clean face gave -1.52, at another site or in another pose or cell."]}}, "HfO₂": {"height_Å": 3.5, "bonds_to_the_face": {"Si–O": {"for_each_molecule": 1.0, "mean_Å": 1.66}}, "share_of_the_face_hidden_from_above": 0.76, "widest_opening_from_above_Å": 3.5, "widest_opening_with_one_missing_Å": 5.1, "face's_protons_left_in_the_cell": {"O–H": 5}, "energy_of_adding_the_first_eV": {"r²SCAN+rVV10": -1.02, "rev-vdW-DF2": -0.89, "optB88-vdW": -1.01, "HSE06-D3(BJ)": -1.08, "ωB97M-V": -1.03, "spread": "0.19 eV (19%)"}, "loss_by_heat": {"equation": "C₃H₉OSi* + H* → C₃H₁₀OSi", "top_eV": {"r²SCAN+rVV10": 0.8, "rev-vdW-DF2": 0.73, "optB88-vdW": 0.74, "HSE06-D3(BJ)": 0.8, "ωB97M-V": 0.88, "spread": "0.15 eV (19%)"}, "note": "In r²SCAN+rVV10 its top is crossed far faster than this, and the rate is set by the escape of what leaves.", "reaction_energy_with_the_by_product_adsorbed_eV": {"r²SCAN+rVV10": 0.79, "rev-vdW-DF2": 0.72, "optB88-vdW": 0.72, "HSE06-D3(BJ)": 0.78, "ωB97M-V": 0.82, "spread": "0.10 eV (13%)"}, "reaction_energy_with_the_by_product_in_the_gas_eV": {"r²SCAN+rVV10": 2.28, "rev-vdW-DF2": 2.02, "optB88-vdW": 2.25, "HSE06-D3(BJ)": 2.31, "ωB97M-V": 2.36, "spread": "0.34 eV (15%)"}, "vibrations": "calculated", "log10_rate_per_molecule_per_second": {"r²SCAN+rVV10": [-2.8, 1.8, 4.7], "rev-vdW-DF2": [-0.3, 3.8, 6.3], "optB88-vdW": [2.0, 4.9], "HSE06-D3(BJ)": [-3.1, 1.6, 4.5], "ωB97M-V": [-3.6, 1.2, 4.2]}}, "loss_by_H₂": {"equation": "C₃H₉OSi* + H₂ → C₃H₁₀OSi + H*", "top_eV": {"r²SCAN+rVV10": 1.52, "rev-vdW-DF2": 1.53, "optB88-vdW": 1.58, "HSE06-D3(BJ)": 1.52, "ωB97M-V": 1.61, "spread": "0.09 eV (6%)"}, "reaction_energy_with_the_by_product_in_the_gas_eV": {"r²SCAN+rVV10": 2.01, "rev-vdW-DF2": 1.93, "optB88-vdW": 2.15, "HSE06-D3(BJ)": 1.98, "ωB97M-V": 1.98, "spread": "0.22 eV (11%)"}, "vibrations": "calculated", "log10_rate_per_molecule_per_second": {"r²SCAN+rVV10": [-12.2, -8.9, -6.7], "rev-vdW-DF2": [-12.3, -8.9, -6.8], "optB88-vdW": [-12.9, -9.3, -7.1], "HSE06-D3(BJ)": [-12.2, -8.8, -6.7], "ωB97M-V": [-13.1, -9.6, -7.3], "spread": [0.9, 0.8, 0.6]}}}}, "precursor_on_a_full_layer": {"O-covered W": {"note": "These take the layer as given, though r²SCAN+rVV10 doesn't show it to stay at 550 °C.", "cell": "1.70 nm², with 152 atoms in the slab and its layer, 2×2 k-points and a cutoff of 540 eV", "not_searched": ["No further reaction was searched, since in the learned potential the precursor reacts freely with the face itself."], "whole_molecule": {"held_by": "bonding of its O to the face's W, bonding of its Cl to the face's W and bonding of its Mo to the face's W", "shortest_distances_Å": {"its Cl to the face's W": 2.68, "its O to the face's W": 2.05}, "height_of_its_Mo_above_the_undisturbed_layer's_highest_heavy_atom_Å": -1.2, "bader_charge_of_the_bound_molecule_e": -1.12, "binding_energy_eV": {"r²SCAN+rVV10": -2.3, "rev-vdW-DF2": -1.72, "optB88-vdW": -1.84, "spread": "0.58 eV (25%)"}, "vibrations": "estimated", "desorption": {"log10_prefactor_per_second_at_400_C": 18.3, "log10_rate_constant_per_second": {"r²SCAN+rVV10": [-3.2, 1.6, 4.6], "rev-vdW-DF2": [2.3, 5.9, 8.1], "optB88-vdW": [1.2, 5.0, 7.4], "spread": [5.5, 4.3, 3.5]}}}, "fastest_reaction_by_r²SCAN+rVV10_at_400_C": {"equation": "MoO₂Cl₂ → MoO₂Cl* + Cl*", "doubts": ["Some of these results are doubtful; see the notes after them."], "sort": "scission of its Mo–Cl bond", "lengths_at_its_top_Å": {"Mo–Cl, parting": 2.66}, "barrier_eV": {"r²SCAN+rVV10": 0.13, "rev-vdW-DF2": 0.15, "optB88-vdW": 0.17, "spread": "0.04 eV (31%)"}, "top_eV": {"r²SCAN+rVV10": -2.16, "rev-vdW-DF2": -1.57, "optB88-vdW": -1.67, "spread": "0.59 eV (27%)"}, "vibrations": "from the clean face and estimated", "log10_prefactor_per_second_at_400_C": 13.2, "notes_on_the_results": {"doubts": ["By r²SCAN+rVV10 at 400 °C its product mostly falls back, so its rate rests on the assumed further step, and would be higher if that is quicker.", "Its saddle wasn't followed down to the reactants and the products."]}}, "log10_rate_of_the_fastest_reaction_per_site_per_second": {"r²SCAN+rVV10": [2.4, 1.9, 1.0], "rev-vdW-DF2": [2.1, -0.1, -2.6], "optB88-vdW": [1.3, 0.2, -2.3], "spread": [1.1, 2.0, 3.6]}, "other_reactions": [{"equation": "MoO₂Cl₂ → its products* (Mo–Cl parted)", "doubts": ["Some of these results are doubtful; see the notes after them."], "notes_on_the_results": {"doubts": ["No barrier was found.", "At 400 °C its product mostly falls back.", "That nothing hinders its way from the gas is the learned potential's finding alone."]}}]}, "HfO₂": {"note": "These take the layer as given, though r²SCAN+rVV10 doesn't show it to stay at 400 or 550 °C.", "cell": "1.19 nm², with 141 atoms in the slab and its layer, 1×1 k-points and a cutoff of 540 eV", "not_searched": ["The clean face's reaction O–H* + MoO₂Cl₂ → O–MoOCl₂(OH)* wasn't searched here."], "whole_molecule": {"held_by": "bonding of its Mo to the face's O and hydrogen bonding of its O to the face's H", "shortest_distances_Å": {"its O to the face's H": 1.75, "its Mo to the face's O": 2.07}, "height_of_its_Mo_above_the_undisturbed_layer's_highest_heavy_atom_Å": -3.2, "bader_charge_of_the_bound_molecule_e": -0.25, "binding_energy_eV": {"r²SCAN+rVV10": -1.19, "rev-vdW-DF2": -0.83, "optB88-vdW": -1.09, "HSE06-D3(BJ)": -1.43, "spread": "0.60 eV (50%)"}, "vibrations": "estimated", "desorption": {"log10_prefactor_per_second_at_400_C": 17.8, "log10_rate_constant_per_second": {"r²SCAN+rVV10": [6.8, 9.2, 10.8], "rev-vdW-DF2": [10.3, 12.0, 13.0], "optB88-vdW": [7.7, 10.0, 11.4], "HSE06-D3(BJ)": [4.5, 7.5, 9.4], "spread": [5.8, 4.5, 3.6]}}}, "fastest_reaction_by_r²SCAN+rVV10_at_400_C": {"equation": "O–H* + MoO₂Cl₂ → O–MoO₂Cl* + HCl", "doubts": ["Some of these results are doubtful; see the notes after them."], "sort": "exchange of its Cl with the face's O–H", "lengths_at_its_top_Å": {"O–H, parting": 2.22, "H–Cl, forming": 1.3, "Mo–O, forming": 1.89}, "barrier_eV": {"r²SCAN+rVV10": 0.88, "rev-vdW-DF2": 0.82, "optB88-vdW": 0.8, "HSE06-D3(BJ)": 0.85, "spread": "0.08 eV (9%)"}, "top_eV": {"r²SCAN+rVV10": -0.32, "rev-vdW-DF2": -0.01, "optB88-vdW": -0.29, "HSE06-D3(BJ)": -0.58, "spread": "0.57 eV (178%)"}, "reaction_energy_with_the_by_product_in_the_gas_eV": {"r²SCAN+rVV10": -0.33, "rev-vdW-DF2": -0.16, "optB88-vdW": -0.36, "HSE06-D3(BJ)": -0.64, "spread": "0.48 eV (145%)"}, "vibrations": "calculated and from the clean face and estimated", "log10_prefactor_per_second_at_400_C": 13.2, "notes_on_the_results": {"doubts": ["Its saddle wasn't followed down to the reactants and the products.", "In the learned potential its products didn't keep the equation's bonds while they lay together on the surface, so only their energy apart is given.", "Other bonds changed too, or an inhibitor was pushed up, and the energies include that."]}}, "log10_rate_of_the_fastest_reaction_per_site_per_second": {"r²SCAN+rVV10": [2.2, 1.5, 1.2], "rev-vdW-DF2": [-0.8, -0.8, -0.7], "optB88-vdW": [1.9, 1.3, 1.0], "HSE06-D3(BJ)": [4.0, 3.4, 2.7], "spread": [4.8, 4.2, 3.4]}, "other_reactions": [{"equation": "MoO₂Cl₂ → MoO₂Cl* + Cl*", "doubts": ["Some of these results are doubtful; see the notes after them."], "notes_on_the_results": {"doubts": ["At 400 °C its product mostly falls back.", "Other bonds changed too, or an inhibitor was pushed up, and the energies include that."]}}, {"equation": "O–[C₃H₉Si]* + MoO₂Cl₂ → O–MoOCl₂(O[C₃H₉Si])*, where the inhibitor's group is in square brackets", "doubts": ["Some of these results are doubtful; see the notes after them."], "r²SCAN+rVV10": {"top_eV": 0.26}, "notes_on_the_results": {"doubts": ["At 400 °C its product mostly falls back.", "Its saddle wasn't followed down to the reactants and the products."]}}]}}, "precursor_on_a_layer_with_one_molecule_missing": {"O-covered W": {"note": "These take the layer as given, though r²SCAN+rVV10 doesn't show it to stay at 550 °C.", "cell": "1.70 nm², with 130 atoms in the slab and its layer, 2×2 k-points and a cutoff of 540 eV", "not_searched": ["No further reaction was searched, since in the learned potential the precursor reacts freely with the face itself."], "whole_molecule": {"held_by": "bonding of its O to the face's W, bonding of its Mo to the face's W and bonding of its Cl to the face's W", "shortest_distances_Å": {"its Mo to the face's W": 2.89, "its O to the face's W": 2.05}, "height_of_its_Mo_above_the_undisturbed_layer's_highest_heavy_atom_Å": -1.1, "bader_charge_of_the_bound_molecule_e": -1.0, "binding_energy_eV": {"r²SCAN+rVV10": -2.38, "rev-vdW-DF2": -1.87, "optB88-vdW": -1.95, "spread": "0.51 eV (21%)"}, "vibrations": "estimated", "desorption": {"log10_prefactor_per_second_at_400_C": 18.3, "log10_rate_constant_per_second": {"r²SCAN+rVV10": [-4.0, 1.0, 4.1], "rev-vdW-DF2": [1.0, 4.8, 7.3], "optB88-vdW": [0.1, 4.2, 6.7], "spread": [5.0, 3.8, 3.2]}}}, "fastest_reaction_by_r²SCAN+rVV10_at_400_C": {"equation": "MoO₂Cl₂ → its products* (Mo–O parted)", "doubts": ["Some of these results are doubtful; see the notes after them."], "sort": "the reaction of a pose as DFT relaxed it", "reaction_energy_eV": {"r²SCAN+rVV10": -2.89, "rev-vdW-DF2": -2.38, "optB88-vdW": -2.43, "spread": "0.51 eV (18%)"}, "vibrations": "estimated", "notes_on_the_results": {"doubts": ["No barrier was found on the path to its product, so its rate is an upper limit.", "That nothing hinders its way from the gas is the learned potential's finding alone."]}}, "log10_rate_of_the_fastest_reaction_per_site_per_second": {"r²SCAN+rVV10": [4.2, 4.2, 3.1], "rev-vdW-DF2": [4.2, 3.1, 0.0], "optB88-vdW": [4.2, 3.4, 0.3], "spread": [0.0, 1.1, 3.1]}}, "HfO₂": {"note": "These take the layer as given, though r²SCAN+rVV10 doesn't show it to stay at 400 or 550 °C.", "cell": "1.19 nm², with 129 atoms in the slab and its layer, 1×1 k-points and a cutoff of 540 eV", "doubts": ["Some of these results are doubtful; see the notes after them."], "not_searched": ["The clean face's reaction O–H* + MoO₂Cl₂ → O–MoOCl₂(OH)* wasn't searched here."], "whole_molecule": {"held_by": "bonding of its Mo to the face's O, bonding of its O to the face's Hf and hydrogen bonding of its Cl to the face's H", "shortest_distances_Å": {"its Mo to the face's O": 2.08, "its O to the face's Hf": 2.37}, "height_of_its_Mo_above_the_undisturbed_layer's_highest_heavy_atom_Å": -3.4, "bader_charge_of_the_bound_molecule_e": -0.22, "binding_energy_eV": {"r²SCAN+rVV10": -1.61, "rev-vdW-DF2": -1.21, "optB88-vdW": -1.47, "HSE06-D3(BJ)": -1.74, "spread": "0.53 eV (33%)"}, "vibrations": "estimated", "desorption": {"log10_prefactor_per_second_at_400_C": 18.7, "log10_rate_constant_per_second": {"r²SCAN+rVV10": [3.4, 6.8, 9.0], "rev-vdW-DF2": [7.2, 9.8, 11.4], "optB88-vdW": [4.7, 7.8, 9.8], "HSE06-D3(BJ)": [2.1, 5.8, 8.1], "spread": [5.1, 4.0, 3.3]}}}, "fastest_reaction_by_r²SCAN+rVV10_at_400_C": {"equation": "O–H* + MoO₂Cl₂ → O–MoO₂Cl* + HCl", "sort": "exchange of its Cl with the face's O–H", "lengths_at_its_top_Å": {"O–H, parting": 1.11, "H–Cl, forming": 1.7, "Mo–O, forming": 1.92}, "barrier_eV": {"r²SCAN+rVV10": 0.75, "rev-vdW-DF2": 0.68, "optB88-vdW": 0.69, "HSE06-D3(BJ)": 0.73, "spread": "0.07 eV (9%)"}, "top_eV": {"r²SCAN+rVV10": -0.85, "rev-vdW-DF2": -0.54, "optB88-vdW": -0.78, "HSE06-D3(BJ)": -1.02, "spread": "0.48 eV (56%)"}, "reaction_energy_with_the_by_product_in_the_gas_eV": {"r²SCAN+rVV10": -0.74, "rev-vdW-DF2": -0.57, "optB88-vdW": -0.72, "HSE06-D3(BJ)": -0.94, "spread": "0.37 eV (50%)"}, "desorption_barrier_of_the_by_product_eV": {"r²SCAN+rVV10": 0.41, "rev-vdW-DF2": 0.37, "optB88-vdW": 0.47, "HSE06-D3(BJ)": 0.44, "spread": "0.10 eV (24%)"}, "vibrations": "calculated and from the clean face and estimated", "log10_prefactor_per_second_at_400_C": 13.2}, "log10_rate_of_the_fastest_reaction_per_site_per_second": {"r²SCAN+rVV10": [4.2, 4.1, 3.6], "rev-vdW-DF2": [3.6, 2.5, 1.8], "optB88-vdW": [4.2, 3.9, 3.2], "HSE06-D3(BJ)": [4.2, 4.2, 4.0], "spread": [0.6, 1.7, 2.2]}, "other_reactions": [{"equation": "MoO₂Cl₂ → MoO₂Cl* + Cl*", "doubts": ["Some of these results are doubtful; see the notes after them."], "notes_on_the_results": {"doubts": ["Its top is a constrained structure, and no saddle.", "At 400 °C its product mostly falls back.", "No top was located before its product, and none is given. A constrained structure beyond that product stands in for one in its rates, which would be about the same without it.", "Other bonds changed too, or an inhibitor was pushed up, and the energies include that."]}}, {"equation": "O–[C₃H₉Si]* + MoO₂Cl₂ → O–MoOCl₂(O[C₃H₉Si])*, where the inhibitor's group is in square brackets", "r²SCAN+rVV10": {"top_eV": 0.53, "reaction_energy_eV": -1.46}}], "notes_on_the_results": {"doubts": ["D3's coefficients for Mo switch near these structures, by a step of about 0.12 eV for each such atom, so HSE06-D3(BJ)'s values are less sure."]}}}, "comparison": {"about": "These are calculated steps on ideal slabs, and no forecast of whether or where a film grows, even where the methods agree. A rule that we built on such steps called 22 of 50 published cases of selective deposition rightly (44%), where always saying “no selectivity” gets 25. What follows comes from the same states as the rates above. The precursor's uptake is how often an empty site gains it for at least a second. Where the bound molecule stays that long, every collision is assumed to count, less any that a calculated saddle before that state turns back. Otherwise it's the collisions times the chance of its likeliest reaction that leaves its central atom there. It has a range where a product can fall back or carry that atom off, or where the whole molecule, if it ignored its neighbours, would fill most sites but leaves within a second, as the further step that uses that state up takes a second or no time. Where r²SCAN+rVV10 has a by-product leave within that second, its calculated exit is the further step, and gives no range. By our own criterion the inhibitor stays where a lone molecule takes the layer's form within 100 s at 100 Pa, and then can't return to the gas within a second. A form that loses an H to a metal, or an acidic one to a bare metallic nitride's N or a metal's adsorbed O (whose hop to the metal is assumed), stays instead unless it's over 0.2 eV uphill in free energy, with that H adsorbed or gone as H₂ at 0.1 Pa, and always where we lack the H's energy. The layer is then taken to be complete, unless heat removes one of its molecules, or takes one over the top of a scission on a metal (other than a β hydrogen's), within a second, which may only thin it, and the precursor then has no rate. Nor has it where a form that wouldn't last crosses such a top, or loses one of two fragments other than H, sooner than it returns to the gas. Otherwise, where no form stays the surface is taken to be clean, though a few molecules may still break there, and where only another form does, whose layer wasn't calculated, the precursor has no rate. A layer is full by our own cut-off on what a further molecule gains, and a missing molecule's site is as it was before the inhibitor came. Further bonds, cross-links and reactions of a molecule's leftover ligands are left out, and only a few sorts of loss were searched. A form that has given off a by-product is assumed not to return, though on a hydroxylated oxide it might, by taking a neighbouring OH's proton.", "the_inhibitor's_fate": {"O-covered W": {"note": "These leave out a possible way of decomposing, which wasn't searched.", "r²SCAN+rVV10": ["stays", "stays", "thins or decomposes"], "rev-vdW-DF2": ["reacts too slowly to stay", "reacts too slowly to stay", "doesn't stay by the paths that were found"], "optB88-vdW": ["stays", "has no known fate (its layer's energies and a lone molecule's disagree)", "has no known fate (its layer's energies and a lone molecule's disagree)"]}, "HfO₂": {"r²SCAN+rVV10": ["stays", "thins or decomposes", "thins or decomposes"], "rev-vdW-DF2": ["stays", "thins or decomposes", "thins or decomposes"], "optB88-vdW": ["stays", "thins or decomposes", "thins or decomposes"], "HSE06-D3(BJ)": ["stays", "thins or decomposes", "thins or decomposes"], "ωB97M-V": ["stays", "thins or decomposes", "thins or decomposes"]}}, "log10_of_the_precursor's_uptake_on_O-covered W_over_that_on_HfO₂": {"without the inhibitor": {"r²SCAN+rVV10": [0.0, 0.0, -0.9], "rev-vdW-DF2": [0.0, -0.8, "-3.7 to 0.1"], "optB88-vdW": [0.0, "-1.2 to 0.0", "-4.2 to 0.0"], "spread": [0.0, 1.2, 3.3]}}, "at_400_C": {"the inhibitor": "By r²SCAN+rVV10, on O-covered W the inhibitor stays, and on HfO₂ it thins or decomposes. On O-covered W heat breaks up a better-held molecule of the layer in very roughly 10^1 s (C₃H₉Si* → CH₃* + C₂H₆Si*, +0.6 eV), though its fragments may rejoin. What that leaves can differ from the calculated gap. On O-covered W the layer may decompose far sooner than calculated, by a scission that wasn't searched. On O-covered W no rate is given for the layer's loss by H₂. On HfO₂ heat removes a better-held molecule of the layer in about 10^-2 s (C₃H₉OSi* + H* → C₃H₁₀OSi, +2.3 eV). What that leaves can differ from the calculated gap. By rev-vdW-DF2, on O-covered W it reacts too slowly to stay. By optB88-vdW, on O-covered W it has no known fate (its layer's energies and a lone molecule's disagree).", "without the inhibitor": "By r²SCAN+rVV10, on O-covered W the precursor is taken up by reacting (MoO₂Cl₂ → MoO₂Cl* + Cl*), at about 10^4 s⁻¹. On HfO₂ the precursor is taken up by reacting (O–H* + MoO₂Cl₂ → O–MoO₂Cl* + HCl), at very roughly 10^4 s⁻¹. On HfO₂ the top is approximate, so the rate is rough. Its calculated uptake is within tenfold on the two by r²SCAN+rVV10 and rev-vdW-DF2, but left undecided between the two by optB88-vdW. It's over 1 s⁻¹ on both by all 3 methods."}}}